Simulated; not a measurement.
{"formula": "GaSnS2", "space_group": "I4/mcm", "property": "plasma frequency and Fermi velocity", "method": {"name": "r²SCAN", "program": "The DFT code and BoltzTraP2 26.3.1", "known_error": "In our tests on 28 metals, its plasma frequencies missed the measured ones by 13% in the median and were mostly too high, most of all in the magnets Fe and FeSn, at 1.7 and 2.6 times the measured."}, "notes": ["BoltzTraP2 interpolated the bands from 1800 irreducible k-points. The sums over the Fermi surface are at 300 K, without spin–orbit coupling. The plasma frequency is Drude's, unscreened. All electrons are taken to have one mean free path λ, which isn't calculated. Correlations that make electrons heavier are left out."], "structure": {"cell": {"a": 7.84, "c": 6.265}, "sites": [["Ga", "4b", 0, 0.5, 0.25], ["Sn", "4c", 0, 0, 0], ["S", "8h", 0.1539, 0.6539, 0]], "relaxed_in": "r²SCAN", "starting_structure": "a calculated one from the Alexandria database"}, "values": {"plasma_frequency_eV": 3.58, "rms_fermi_velocity_1e5_m_per_s": 6.64, "resistivity_times_mean_free_path_1e-16_ohm_m2": 29.0, "lowest_plasma_frequency_eV": 2.27, "highest_plasma_frequency_eV": 5.31, "resistivity_times_mean_free_path_along_best_axis_1e-16_ohm_m2": 16.8, "resistivity_times_mean_free_path_along_worst_axis_1e-16_ohm_m2": 45.5}, "ground_state": {"method": "r²SCAN", "program": "dft", "energy_above_hull_meV_per_atom": 116, "magnetic_order": "none"}, "notes_on_the_results": {"notes": ["The plasma frequency is 2.27 eV in the ab plane and 5.31 along c, with a root mean square of 3.58. On their own k-mesh, these sums have 0.27 states per eV and atom at the Fermi level.", "The resistivity times λ is 45.5 × 10⁻¹⁶ Ω m² in the ab plane and 16.8 along c, with a harmonic mean of 29.0."]}, "run_times": {"this_property": ["r²SCAN single point with band energies (8 atoms, 256 k-points, bands at 46 k-points): 13 s on 4 vCPUs (AMD EPYC).", "r²SCAN single point with band energies, 8 runs (8 atoms, 256 k-points): from 7 s (bands at 126 k-points) to 26 s (bands at 1,800 k-points) on 16 vCPUs (AMD EPYC), summing to 1.7 min.", "BoltzTraP2, band interpolation and Boltzmann transport, 5 runs (8 atoms, 4 bands): from 4 s (46 irreducible k-points) to 25 s (1,800 irreducible k-points) on 4 vCPUs (AMD EPYC), summing to 44 s.", "Together these used 31 vCPU-minutes."]}}